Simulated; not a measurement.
{"formula": "SnCl4·2H2O", "space_group": "Pbcn", "property": "electric field gradients and quadrupole couplings", "method": {"name": "r²SCAN+rVV10", "program": "dft", "known_error": "In our tests on 74 crystals, 83 quadrupole couplings of various elements lay typically 10% from the measured ones, and within 25% four times in five, though small ones can be far off."}, "notes": ["The gradients are for atoms at rest. Vzz is the tensor's principal value of largest size. A coupling is the size of eQVzz/h, for the isotope's tabulated quadrupole moment Q (Stone, IAEA, INDC(NDS)-0833, 2021). A site's number counts its element's sites in the structure's order.", "Spin–orbit coupling is left out, which can move the gradients at and beside Sn. In our tests it moved some heavy elements' by next to nothing, and Bi's in Bi₂Se₃ by over half.", "Our tests had no ²H. Where water or a CH₃, NH₃ or NH₄ group turns, a measured coupling is an average, and can be far smaller.", "The remaining notes are on the crystal's structure and ground state.", "In a crystal of molecules, the gap in r²SCAN+rVV10 was typically 35 to 45% narrower than by G₀W₀ in our tests."], "values": {"sites": {"Sn": {"Vzz_1e21_V_per_m2": -13.7, "asymmetry": 0.14}, "O": {"Vzz_1e21_V_per_m2": -15.2, "asymmetry": 0.48, "isotope": "17O", "quadrupole_coupling_size_MHz": 9.43, "highest_NQR_line_MHz": 2.72}, "H1": {"Vzz_1e21_V_per_m2": 3.5, "asymmetry": 0.13, "isotope": "2H", "quadrupole_coupling_size_MHz": 0.242, "highest_NQR_line_MHz": 0.19}, "H2": {"Vzz_1e21_V_per_m2": 3.54, "asymmetry": 0.14, "isotope": "2H", "quadrupole_coupling_size_MHz": 0.244, "highest_NQR_line_MHz": 0.192}, "Cl1": {"Vzz_1e21_V_per_m2": 15.7, "asymmetry": 0.3, "Vzz_axis": "at 77° to the line to its nearest atom, an H", "isotope": "35Cl", "quadrupole_coupling_size_MHz": 30.9, "highest_NQR_line_MHz": 15.7}, "Cl2": {"Vzz_1e21_V_per_m2": 21.7, "asymmetry": 0.1, "Vzz_axis": "towards a neighbouring Sn", "isotope": "35Cl", "quadrupole_coupling_size_MHz": 42.9, "highest_NQR_line_MHz": 21.5}}}, "structure": {"cell": {"a": 9.17, "b": 7.115, "c": 11.02}, "sites": [["Sn", "4c", 0, 0.06, 0.25], ["O", "8d", 0.0743, 0.1697, 0.6364], ["H", "8d", 0.0218, 0.2007, 0.5615], ["H", "8d", 0.1793, 0.1847, 0.6228], ["Cl", "8d", 0.0857, 0.2916, 0.1026], ["Cl", "8d", 0.2253, 0.0275, 0.3496]], "relaxed_in": "r²SCAN+rVV10", "starting_structure": "a calculated one from the Materials Project"}, "ground_state": {"method": "r²SCAN+rVV10", "program": "dft", "energy_above_hull_meV_per_atom": 0, "magnetic_order": "none"}, "notes_on_the_results": {"notes": ["By Löwdin's projections, Cl1's p orbital along the axis of Vzz holds 1.63 electrons, and the two across it 1.91 each on average; Cl2's p orbital along the axis of Vzz holds 1.57 electrons, and the two across it 1.94 each on average. These counts move charge from anions to cations, so they compare only between sites with like neighbours, and to about 0.03 electron. In our tests such counts followed large changes of a gradient, but not always those of about 10%."]}, "run_times": {"this_property": ["r²SCAN+rVV10 single point with electric field gradients (44 atoms, 60 k-points): 20 s on 16 vCPUs (Intel Xeon).", "r²SCAN+rVV10 single point (44 atoms, 60 k-points): 49 s on 16 vCPUs (Intel Xeon).", "Together these used 18 vCPU-minutes."]}}